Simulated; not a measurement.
{"formula": "LaNiPtSn2", "space_group": "P2_1/m", "property": "orbital make-up of the electronic states", "method": {"name": "r²SCAN, with Löwdin's projections of the states", "program": "our DFT code", "known_error": "In our tests on 61 crystals, our DFT code and VASP agreed within 0.05 eV on a centre and 1 point on a share nine times in ten, but another choice of orbitals often changes a share by 10 to 60% of itself, and typically moves a centre by 0.1 eV, or by 0.3 for an early metal's d and 0.7 for a metal's p."}, "notes": ["Our DFT code projects the states on free atoms' orbitals, made orthogonal by Löwdin's method, and our own script averages over energy, so counts and shares are approximate.", "A shell's centre is the mean energy of the middle 80% of its filled states, over all its element's atoms, and its marks are the means around their 10% and 90% points. Its count includes its share of the bonds, so a formally empty shell has one too.", "Energies are from the Fermi level, and states are counted down to −12 eV, or −17 for La 5d, Sn 5s and Sn 5p. A shell may have gaps between its marks, so its centre is a mean and needn't be a level. Weight in a distant band can pull a mark far out, and the centre too.", "Densities of states are of both spins, and are converged to about 5%, except beside narrow peaks and in dips. Those at the Fermi level are averaged over about 0.1 eV, so beside a steep edge they take in its tail.", "The rest of the states lies in shells that aren't named, such as most elements' outer s, or in no orbital, as between the atoms. Most metals' empty p shells aren't projected on, so their neighbours' counts and shares take in part of that weight.", "The d shell of La is wide enough to take in part of the neighbours' states, so its weight in the filled states and at the Fermi level can be too high.", "The f shell of La is empty in the free atom, so its count is mixed in from other states, and its weight in the filled states and at the Fermi level depends much on the projection.", "These states are calculated without spin–orbit coupling, which would split Pt 5d and Sn 5p."], "structure": {"cell": {"a": 4.581, "b": 4.5, "c": 10.478, "beta": 92.71}, "sites": [["La", "2e", 0.2242, 0.25, 0.2368], ["Ni", "2e", 0.825, 0.25, 0.0023], ["Pt", "2e", 0.2649, 0.25, 0.638], ["Sn", "2e", 0.3032, 0.25, 0.8936], ["Sn", "2e", 0.751, 0.25, 0.5013]], "relaxed_in": "r²SCAN", "starting_structure": "a calculated one from the Open Quantum Materials Database"}, "values": {"filled_shells": {"La 5d": {"electrons_per_atom": 2.1, "centre_eV": -2.5, "lower_mark_eV": -7.0, "upper_mark_eV": -0.3}, "La 4f": {"electrons_per_atom": 0.2, "centre_eV": -1.73, "lower_mark_eV": -4.6, "upper_mark_eV": -0.2}, "Ni 3d": {"electrons_per_atom": 8.9, "centre_eV": -1.73, "lower_mark_eV": -2.8, "upper_mark_eV": -0.8}, "Pt 5d": {"electrons_per_atom": 9.0, "centre_eV": -3.72, "lower_mark_eV": -5.2, "upper_mark_eV": -2.1}, "Sn 5s": {"electrons_per_atom": 1.4, "centre_eV": -7.88, "lower_mark_eV": -9.9, "upper_mark_eV": -2.9}, "Sn 5p": {"electrons_per_atom": 2.8, "centre_eV": -3.24, "lower_mark_eV": -6.4, "upper_mark_eV": -0.7}}, "states_at_the_fermi_level_per_eV_per_atom": 0.54, "mean_states_per_eV_per_atom_in_ranges_from_the_fermi_level": {"−1.5 to 0 eV": 0.84, "−0.3 to 0 eV": 0.54, "0 to 0.3 eV": 0.54, "0 to 1.5 eV": 0.42}, "shares_at_the_fermi_level_percent": {"Sn 5p": 29, "La 5d": 27, "Ni 3d": 22, "Pt 5d": 8, "La 4f": 4, "Sn 5s": 3, "the rest": 7}, "states_at_the_fermi_level_per_eV_per_atom_of_its_element": {"La 5d": 0.72, "La 4f": 0.097, "Ni 3d": 0.6, "Pt 5d": 0.22, "Sn 5s": 0.045, "Sn 5p": 0.39}}, "ground_state": {"method": "r²SCAN", "program": "our DFT code", "energy_above_hull_meV_per_atom": 3, "magnetic_order": "none"}, "notes_on_the_results": {"notes": ["Within 1.5 eV of the Fermi level the density of states, per eV and atom and averaged over about 0.1 eV, is highest (1.54) at the lower end of that range. Within 1.5 eV of the Fermi level it is lowest (0.29) at +1.20 eV."]}, "run_times": {"this_property": ["Our DFT code, r²SCAN single point with density of states (10 atoms, 256 k-points, 1,470-point k-mesh for the density of states): 75 s on 16 vCPUs (Intel Xeon)."]}}